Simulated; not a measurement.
{"formula": "C9H15NO7S", "space_group": "P1", "property": "relaxed structure and formation energy", "method": {"name": "r²SCAN+rVV10", "program": "dft", "known_error": "On molecular and organic crystals with hydrogen in our tests, none with a Hubbard U, it put 14 formation energies 0.1 eV per atom below their measured enthalpies, and made volumes 5% too small, on average. Its competing phases and elements may have used any of our builds. Put on one zero, their energies agreed within 0.13 meV per atom in nine of ten, but about one magnetic run in fifty ended in another state."}, "notes": ["The hull is built from a list of measured and predicted phases of these elements, in the same method. Most of those were relaxed by a learned potential and then loosely by DFT, which in a few left the potential's cell as it was.", "The formation energy leaves out zero-point energy, which matters with so much hydrogen, and in our tests those of compounds rich in N–H bonds lay 0.06 to 0.19 eV per atom below their measured enthalpies.", "The cohesive energy is relative to free atoms, and not to free molecules.", "An organic compound can lie far above the hull and still keep, since its bonds change only over high barriers.", "The groups are judged by their atoms' distances, and leave out bonds to metals.", "A label such as C1 counts that element's sites, in the structure's order.", "The formation energy is relative to graphite, H₂ molecules, O₂ molecules, N₂ molecules and orthorhombic S₈.", "Our list of phases has no other structure of this formula, so none was compared.", "In a crystal of molecules, the gap in r²SCAN+rVV10 was typically 35 to 45% narrower than by G₀W₀ in our tests."], "structure": {"cell": {"a": 5.954, "b": 6.548, "c": 7.263, "alpha": 80.19, "beta": 84.43, "gamma": 88.48}, "sites": [["C", "1a", 0, 0, 0], ["C", "1a", 0.0205, 0.7904, 0.9345], ["C", "1a", 0.1571, 0.4956, 0.654], ["C", "1a", 0.6021, 0.759, 0.0383], ["C", "1a", 0.6301, 0.0814, 0.8544], ["C", "1a", 0.7543, 0.067, 0.031], ["C", "1a", 0.7929, 0.6551, 0.5412], ["C", "1a", 0.8261, 0.6428, 0.0084], ["C", "1a", 0.9462, 0.6203, 0.6968], ["H", "1a", 0.0973, 0.1169, 0.9011], ["H", "1a", 0.1112, 0.3402, 0.6378], ["H", "1a", 0.1805, 0.7178, 0.9717], ["H", "1a", 0.2273, 0.9605, 0.5456], ["H", "1a", 0.2475, 0.5677, 0.5217], ["H", "1a", 0.2683, 0.4859, 0.7662], ["H", "1a", 0.4528, -0.0098, 0.3737], ["H", "1a", 0.467, 0.6532, 0.1033], ["H", "1a", 0.4931, 0.195, 0.8557], ["H", "1a", 0.6456, 0.7436, 0.5844], ["H", "1a", 0.7401, 0.1158, 0.7241], ["H", "1a", 0.7361, 0.2063, 0.0933], ["H", "1a", 0.7407, 0.5057, 0.5134], ["H", "1a", 0.858, 0.5443, 0.1411], ["H", "1a", 0.8803, 0.7392, 0.4135], ["O", "1a", 0.009, 0.8178, 0.7367], ["O", "1a", 0.1043, 0.9619, 0.176], ["O", "1a", 0.2636, 0.309, 0.1428], ["O", "1a", 0.535, 0.878, 0.8712], ["O", "1a", 0.6362, 0.9034, 0.1576], ["O", "1a", 0.8236, 0.5181, 0.8671], ["O", "1a", 0.9366, 0.2079, 0.3748], ["N", "1a", 0.31, 0.0526, 0.4325], ["S", "1a", 0.146, 0.1539, 0.279]], "relaxed_in": "r²SCAN+rVV10", "before_relaxation": {"source": "a measured one from the Crystallography Open Database", "space_group": "P1", "cell": {"a": 6.076, "b": 6.642, "c": 7.35, "alpha": 80.53, "beta": 84.24, "gamma": 89.03}, "sites": [["C", "1a", 0, 0, 0], ["C", "1a", 0.0243, 0.792, 0.9364], ["C", "1a", 0.1613, 0.498, 0.6599], ["C", "1a", 0.6119, 0.756, 0.0372], ["C", "1a", 0.6384, 0.0746, 0.8563], ["C", "1a", 0.7587, 0.0627, 0.0311], ["C", "1a", 0.8075, 0.6534, 0.5446], ["C", "1a", 0.8327, 0.645, 0.0082], ["C", "1a", 0.9551, 0.6211, 0.7], ["H", "1a", 0.0868, 0.1042, 0.9108], ["H", "1a", 0.1243, 0.3593, 0.6459], ["H", "1a", 0.165, 0.7308, 0.9659], ["H", "1a", 0.2458, 0.971, 0.5256], ["H", "1a", 0.2466, 0.5606, 0.5434], ["H", "1a", 0.2565, 0.4897, 0.763], ["H", "1a", 0.4248, 0.003, 0.3697], ["H", "1a", 0.4888, 0.6625, 0.0989], ["H", "1a", 0.5199, 0.1727, 0.8601], ["H", "1a", 0.6804, 0.7394, 0.5868], ["H", "1a", 0.7425, 0.1052, 0.7404], ["H", "1a", 0.7451, 0.1849, 0.0898], ["H", "1a", 0.7646, 0.5156, 0.5281], ["H", "1a", 0.8626, 0.5601, 0.1253], ["H", "1a", 0.8959, 0.729, 0.433], ["O", "1a", 0.0158, 0.817, 0.7395], ["O", "1a", 0.1021, 0.9651, 0.1744], ["O", "1a", 0.2695, 0.3022, 0.1386], ["O", "1a", 0.5465, 0.872, 0.8722], ["O", "1a", 0.6427, 0.8998, 0.1565], ["O", "1a", 0.8318, 0.5205, 0.8674], ["O", "1a", 0.9481, 0.2126, 0.3672], ["N", "1a", 0.3069, 0.0534, 0.4243], ["S", "1a", 0.1498, 0.1538, 0.2734]]}}, "values": {"formation_energy_eV_per_atom": -0.456, "energy_above_hull_meV_per_atom": 252, "cohesive_energy_eV_per_atom": 4.46, "band_gap_eV": 5.66, "gap_is_direct": false, "least_direct_gap_eV": 5.76, "density_g_per_cm3": 1.68, "volume_Å3_per_atom": 8.41, "magnetic_order": "none", "covalent_groups_of_non_metals_per_formula_unit": {"C9H15NO7S": 1}, "dimensions_of_bonding": 0, "is_polar": true, "nearest_neighbours_Å": {"H–N": 1.02, "C–H": 1.08, "C–O": 1.41, "O–S": 1.43}, "neighbours": {"C1, C2, C6 and C8": "1 H at 1.08 to 1.09 Å, 1 O at 1.42 to 1.46 Å and 2 C at 1.52 to 1.53 Å", "C3 and C7": "3 H at 1.09 Å and 1 C at 1.50 to 1.52 Å", "C4": "1 H at 1.09 Å, 2 O at 1.41 and 1.42 Å and 1 C at 1.53 Å", "C5": "2 H at 1.09 Å (110° apart), 1 O at 1.44 Å and 1 C at 1.53 Å (O–C–C 104°)", "C9": "2 O at 1.44 Å and 2 C at 1.50 and 1.52 Å", "H1, H2, H3, H5, H6, H8, H9, H10, H11, H12, H13, H14 and H15": "1 C at 1.08 to 1.09 Å", "H4 and H7": "1 N at 1.02 Å, facing 1 O at 1.94 to 1.98 Å (N–H···O 152 to 167°)", "O1, O4, O5 and O6": "2 C at 1.41 to 1.44 Å (102 to 109° apart)", "O2": "1 C at 1.46 Å and 1 S at 1.60 Å (C–O–S 119°)", "O3 and O7": "1 S at 1.43 to 1.44 Å", "N": "2 H at 1.02 Å (116° apart) and 1 S at 1.60 Å", "S": "3 O (1 at 1.43, 1 at 1.44 and 1 at 1.60 Å) and 1 N at 1.60 Å"}, "lowest_mixture_of_other_formulas": [{"formula": "H2O", "space_group": "R-3", "share_of_atoms": 0.5, "formation_energy_eV_per_atom": -1.067, "structure_is_from": "the Materials Project"}, {"formula": "C", "share_of_atoms": 0.273}, {"formula": "(NH4)2SO4", "space_group": "Pna2_1", "share_of_atoms": 0.171, "formation_energy_eV_per_atom": -0.92, "structure_is_from": "the Materials Project"}, {"formula": "(NH4)2S5", "space_group": "P2_1/c", "share_of_atoms": 0.057, "formation_energy_eV_per_atom": -0.3, "structure_is_from": "the Materials Project"}], "energy_above_that_mixture_meV_per_atom": 252}, "measured": ["Measured at 150 K: a = 6.076 Å, b = 6.642 Å, c = 7.350 Å, α = 80.53°, β = 84.24° and γ = 89.03° (Wyszynski et al., Organic & biomolecular chemistry, 2010; COD 7153431). The relaxed volume is 4.6% smaller. In the measured cell, the relaxed fractional coordinates put every atom but H within 0.09 Å of its measured place, and every H within 0.23 Å. A measured place of H is often rough, above all where it was found with X-rays, which hardly see H and put it too near the atom that it is bonded to.", "Measured: volume 8.82 Å³/atom (150 K, diffraction)."], "notes_on_the_results": {"notes": ["DFT reaches this structure both by itself and after a learned potential has taken the relaxation's first steps. No distortion of lower symmetry was looked for, except any that an order of spins or orbitals brings, so the crystal may be unstable against one.", "The strongest bonds, judged by their lengths, form separate C₉H₁₅O₇NS groups, and the shortest contact between those is H–O at 1.94 Å. Between atoms other than H it is O–N at 2.92 Å.", "No moments survive from a start with parallel spins.", "The band gap is indirect, from the zone-boundary point k = (0.5, 0.5, 0.5) to a point near k = (0.11, 0.1, 0.2). The least direct gap lies at a point near k = (0.12, 0.11, 0.24). Here k is in the reciprocal axes of the conventional cell."]}, "run_times": {"relaxation_and_ground_state": ["The learned potential PET-MAD, first guess at the structure, which DFT may not use (33 atoms): 36 s on 4 vCPUs (AMD EPYC).", "r²SCAN+rVV10 single point, 2 runs (33 atoms, 36 k-points, spin-polarised): 13 to 14 s each on 16 vCPUs (AMD EPYC).", "r²SCAN+rVV10 relaxation, 4 runs (33 atoms): from 9 s (24 k-points, 3 steps) to 29 s (36 k-points, 13 steps) on 16 vCPUs (AMD EPYC), summing to 77 s.", "r²SCAN+rVV10 single point with band energies, 3 runs (33 atoms, 36 k-points): from 11 s (bands at 30 k-points) to 16 s (bands at 146 k-points) on 16 vCPUs (AMD EPYC), summing to 41 s.", "Together these used 41 vCPU-minutes."]}}